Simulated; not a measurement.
{"formula": "Bi2ZrF11", "space_group": "Ibam", "property": "optical response and colour of a metal", "method": {"name": "r²SCAN", "program": "dft", "known_error": "In our tests on 21 metals, its reflectance near 633 nm missed the measured one by 4 percentage points in the median, but by 19 to 28 in copper, TiN and AuAl₂, and in an earlier test by 38 in VN."}, "notes": ["The spectrum is that of independent particles, without local fields or spin–orbit coupling. The free electrons' damping isn't calculated, but taken as 0.1 eV. The transitions between bands are smeared by 0.1 eV, and their lifetimes, which would smooth peaks and dips, are left out.", "A reflectance is a flat surface's at normal incidence, and the colour is that of its mirror reflection in daylight. They and ε are means over polarisations. The film is free-standing and has that mean ε, and the sunlight is AM1.5G. The sphere is far smaller than the wavelength, and a value for a range is a mean over photon energy. The dip is the lowest clear local minimum from 390 to 750 nm, and its place is only rough.", "The lowest plasmon is taken as the first energy at which ε₁ rises through zero with an ε₂ under 2, or under 5 if that zero is sharp. The strongest peak of energy loss can lie far higher."], "caution": "The crystal's structure or ground state is in some doubt; see the notes after the results.", "values": {"unscreened_plasma_energy_of_free_electrons_eV": 1.51, "least_unscreened_plasma_energy_over_polarisations_eV": 0.31, "polarisation_of_plasmon_and_onset": "along a", "lowest_plasmon_eV": 1.76, "interband_onset_eV": null, "width_of_clear_window_above_plasmon_eV": 1.91, "reflectance_percent": {"450 nm": 5, "550 nm": 3, "633 nm": 5, "650 nm": 6}, "permittivity_at_633_nm": {"ε1": 1.7, "ε2": 0.71}, "dip_in_reflectance": {"wavelength_nm": 560, "reflectance_percent": 3}, "interband_ε2": {"0.5 eV": 1.5, "0.75 eV": 3.1, "1 eV": 4.7, "1.25 eV": 2.0, "1.5 eV": 0.43, "2 eV": 0.65, "3 eV": 0.27, "5 eV": 0.91}, "colour_CIELAB": {"L*": 22, "a*": 7, "b*": -5, "C*": 9}, "sunlight_absorbed_by_an_opaque_piece_percent": 81, "daylight_through_a_10_nm_film_percent": 95, "width_of_hyperbolic_range_eV": 0.54, "absorption_of_a_small_sphere_in_water_um2_per_um3": {"400 to 700 nm": 3.7, "700 to 1350 nm": 15}, "mean_interband_ε2_from_800_to_2500_nm": 2.6}, "structure": {"cell": {"a": 8.164, "b": 10.231, "c": 10.512}, "sites": [["Bi", "8j", 0.1447, 0.316, 0], ["Zr", "4a", 0, 0, 0.25], ["F", "4d", 0.5, 0, 0], ["F", "8j", 0.1299, 0.7153, 0], ["F", "16k", 0.0948, 0.1699, 0.1509], ["F", "16k", 0.1944, 0.0642, 0.363]], "relaxed_in": "r²SCAN", "starting_structure": "a calculated one from the Alexandria database"}, "ground_state": {"method": "r²SCAN", "program": "dft", "energy_above_hull_meV_per_atom": 83, "magnetic_order": "none"}, "notes_on_the_results": {"notes": ["The free electrons' plasma energy is 1.51 eV (1.9 along a, 1.8 along b and 0.3 along c). The plasmon is given for light polarised along a, where the crystal conducts best. That polarisation's ε₁ first rises through zero at 0.66 eV, but with an ε₂ of 7.8 that is too damped to count as a plasmon. The lowest zero that is sharp, or has little loss, is the plasmon at 1.76 eV. By axis, the lowest plasmons are: 1.76 eV (a zero at 0.66 eV is too damped) along a, 0.83 eV along b and none under 8 eV (a zero at 0.15 eV is too damped) along c.", "Up to 8 eV, the mean ε₂ of the transitions between bands has 5 peaks, of which the lowest in energy and the most prominent are 5.2 at 1.0 eV, 1.1 at 3.9 eV, 0.92 at 5.0 eV and 1.2 at 5.9 eV. For light polarised along a, the ε₂ of the transitions between bands is already over 1 at 0.3 eV, the lowest energy that is looked at, so no onset is given. But it falls under 1 higher up. Counting only energies below 5 eV, it stays there longest from 1.34 eV, and that stretch ends at 3.67 eV. It stays under 1 from the plasmon up to 3.67 eV, which is a clear window of 1.91 eV.", "At 633 nm, depending on the polarisation, it reflects 3% along a, 5% along b and 8% along c, a contrast of 5 points.", "Between 0.5 and 5 eV, a small sphere of it in water absorbs with its most prominent peak at 1.41 eV, where its cross-section for each volume is 96 μm² per μm³ and ε is −3.5 + 0.55i for the polarisation that absorbs most. The sphere's plasmon needs ε₁ near −3.5 and a small ε₂.", "From 1.17 eV to 1.71 eV the crystal is hyperbolic: ε₁ is negative for one polarisation and positive for another, and in both larger in size than ε₂. The loss matters least at 1.48 eV, where ε is −2.4 + 0.34i along a, 0.61 + 1.1i along b and 2.9 + 0.11i along c. Its lower end is set by the negative ε₁, and just beyond it ε is −8.6 + 9.4i along a. Its upper end is set by the negative ε₁, and just beyond it ε is −0.23 + 0.26i along a. The next widest such range is from 0.30 to 0.74 eV.", "The remaining notes are on the crystal's structure and ground state.", "The ground state's Fermi level lies about 0.6 eV below a gap of about 4.4 eV, with 2 holes between them for every 28 atoms.", "By the formula's charges, its Bi has a partly filled s shell, so in the real crystal those ions may split into two valences and open a gap. In our tests BaBiO₃, SrBiO₃ and BiO₂ were metals with one Bi site, but had gaps in lower forms with two."]}, "run_times": {"this_property": ["r²SCAN single point with independent-particle optics (28 atoms, 144 k-points, 72-point k-mesh for the optics, 262 bands, k·p interpolation between the k-points): 96 s on 16 vCPUs (AMD EPYC)."]}}